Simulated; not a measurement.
{"formula": "CrSBr", "space_group": "Pmmn", "property": "magnetocrystalline anisotropy and orbital moments", "method": {"name": "r²SCAN with spin–orbit coupling, in the projected form, by second variation", "program": "dft", "known_error": "On insulators with first-row d³ or high-spin d⁵ ions in our tests, it missed the measured anisotropy by up to 0.35 meV per magnetic atom. On eight of those in the DFT code, second variation missed by up to 0.13 meV, which was half of that crystal's measured value, and gave the wrong sign for one with a tiny anisotropy. r²SCAN has no unique form for spins that can tilt. On 60 random magnets with small cells, in the DFT code but with older PAW data and coarser k-meshes, the spin–orbit part in its multicollinear form, which we trust less, differed from the projected form's by a median of 21%, and had the other sign for 6. In the projected form, second variation came within 10% of self-consistent runs for 56 of the 58 of those that had both."}, "notes": ["These values belong to the calculated collinear order, which may well not be the real one, and another order would have others.", "The anisotropy is for 0 K, and includes the dipolar energy. We haven't tested the orbital moments against measurements.", "The remaining notes are on the crystal's structure and ground state.", "Without a U, the gap in r²SCAN+rVV10 of a compound with moments on an open d shell can be several times too narrow.", "r²SCAN+rVV10 can choose the wrong magnetic order, or give one to a crystal that really has none."], "caution": "Some of these results are doubtful; see the notes after them.", "structure": {"origin_choice": 2, "cell": {"a": 3.527, "b": 4.744, "c": 7.961}, "sites": [["Cr", "2a", 0.25, 0.25, 0.1268], ["S", "2b", 0.25, 0.75, 0.0757], ["Br", "2b", 0.25, 0.75, 0.6498]], "relaxed_in": "r²SCAN+rVV10", "starting_structure": "a calculated one from the Materials Project"}, "values": {"anisotropy_constant_MJ_per_m3": 0.02, "anisotropy_energy_meV_per_magnetic_atom": 0.0084, "easy_axis": "a", "hard_axis": "c", "direction_is_clear_of_the_known_error": false, "spin_magnetisation_T": 0.52, "orbital_moments_μB": {"spins along a": {"Cr": -0.01}, "spins along b": {"Cr": -0.002}}}, "measured": ["Measured: saturation moment per atom 0.9167 μB (orthorhombic layered van der Waals, single crystal, in a saturating field, magnetization)."], "ground_state": {"method": "r²SCAN+rVV10", "program": "dft", "energy_above_hull_meV_per_atom": 0, "magnetic_order": "ferromagnetic", "kind_of_order_is_decided_in_this_method": false}, "notes_on_the_results": {"notes": ["Spin–orbit coupling is added to the collinear state by second variation. In r²SCAN the spin moments within atomic spheres are Cr 2.77, S −0.10 μB. Without spin–orbit coupling, and on a rough k-mesh, the gap is about 1.0 eV.", "The easiest direction comes out as a. Spins along b cost 0.0084 meV per magnetic atom more, and along c, the hardest, 0.0485. The barrier between the first two is K = 0.0202 MJ/m³, to within about 0.0011 from the k-points and their smearing. K is less than semilocal functionals usually miss by in an insulator, so which direction is easier isn't settled.", "In meV per magnetic atom, the energy along b less that along a is made of −0.0042 from spin–orbit coupling in second variation and +0.0127 from the dipolar fields between the atoms (without a sample's shape). Half the change in each element's spin–orbit energy is Cr −0.0244, S +0.0009, Br +0.0187. That splits what two elements cause together equally between them, and would add up to the first part if second order were exact.", "Orbital moments are means over a site's atoms, projected on orthogonalised (Löwdin) atomic orbitals, in second variation, and positive where parallel to the atom's spin.", "The anisotropy field 2|K|/M would be 0.097 T and the hardness 0.30, but no field, magnetic hardness or energy product is given as a value, since K's sign isn't settled.", "The elements' parts nearly cancel, so second variation may be far off a self-consistent result.", "The dipolar part is summed over the spin density of the run without spin–orbit coupling. It leaves out each atom's field on itself, taking an atom to be all the points that lie nearest to it. With touching spheres as the atoms, it would be +0.0123 meV per magnetic atom, in place of +0.0127.", "In its projected form, r²SCAN sees the spin density only along the direction that is being tested, so a tilt of the spins away from that direction has no exchange field.", "The finest k-mesh has 960 points, with a smearing of 0.05 eV. The directions are compared by their free energies at that smearing. The PAW data and the cutoff, of 528 eV, are the defaults of the DFT code.", "The remaining notes are on the crystal's structure and ground state.", "The magnetic order is undecided, since the lowest states are too close to rank with confidence.", "The gap depends on the order: in r²SCAN+rVV10 and on the same k-points, another state, with opposed spins and no net moment, has a gap that is 0.17 eV wider."]}, "run_times": {"this_property": ["r²SCAN single point (6 atoms, 120 k-points, spin-polarised): 8 s on 4 vCPUs (Intel Xeon).", "NumPy and SciPy, dipolar sum over the spin density: 3 s on 4 vCPUs (Intel Xeon).", "r²SCAN single point with force-theorem magnetic anisotropy, continued from the converged state (6 atoms, 120 k-points, 960-point k-mesh for the non-self-consistent bands, spin-polarised): 61 s on 4 vCPUs (Intel Xeon).", "Together these used 4.8 vCPU-minutes."]}}